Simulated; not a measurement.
{"series": "recombinative desorption, as the crystal changes (reaction: NH₂* + H* → NH₃(g); face: (0001); cover of the other sites: H; site: two neighbouring top atoms)", "what_changes": "the crystal", "about": "These values are gathered from the members' own records, and the series may have further members that aren't given here. A pair of members is compared in the methods that have both. The methods disagree on it if two put it in opposite orders, each by more than any stated margin, and it's otherwise too close to tell if one is within that margin. Signs are counted likewise. A percentage is null where the mean size is within the margin. Agreement between methods doesn't show that they're right.", "quantities": [{"quantity": "the barrier from the lowest earlier minimum on the surface to the saddle, in eV", "methods_and_checks": ["Plane-wave PAW DFT on slabs in the DFT code, with no zero-point terms. A learned potential proposed the structures, r²SCAN+rVV10 converged them, and any other method is a single point on those. This sort of step missed our check against measurements. Against 6 measured barriers to the desorption of H₂ from Si, Ge and diamond, and of HCl and HBr from Ge, with zero-point terms added and the lowest of our mechanisms for each, r²SCAN+rVV10 was off by 0.33 eV on average (15% of their mean size), and too high in 4. On the same structures the error was 0.34 eV (15%) in HSE06-D3(BJ), 0.43 eV (19%) in rev-vdW-DF2, 0.49 eV (21%) in RPBE. Of 8 differences over 0.3 eV between those cases, r²SCAN+rVV10 had the right sign in 8, and was off by 0.63 eV (39%) on average. Most of the references rest on desorption peaks with an assumed prefactor, and are uncertain by about 15%. The largest misses, on diamond, are each for one mechanism. RPBE has no dispersion term, so can put a state that dispersion binds, as it does a large adsorbed molecule, far too high. The methods' agreement is therefore also counted without it."], "members": [{"member": "Al₀.₂₅Ga₀.₇₅N, at two neighbouring top atoms (Ga–NH₂ and Ga–H), with one top atom in four uncovered", "note": "Its own record lists a doubt.", "r²SCAN+rVV10": 1.6, "HSE06-D3(BJ)": 1.67, "rev-vdW-DF2": 1.42, "RPBE": 1.37, "ωB97M-V": 1.88}, {"member": "GaN, at two neighbouring top atoms (Ga–NH₂ and Ga–H), with one top atom in four uncovered", "note": "Its own record lists a doubt.", "r²SCAN+rVV10": 1.62, "HSE06-D3(BJ)": 1.69, "rev-vdW-DF2": 1.44, "RPBE": 1.4, "ωB97M-V": 1.89}, {"member": "InN, at two neighbouring top atoms (In–NH₂ and In–H), with one top atom in four uncovered", "note": "Its own record lists a doubt. One of its states has partly filled levels, and so no true spin state.", "r²SCAN+rVV10": 1.32, "HSE06-D3(BJ)": 1.38, "rev-vdW-DF2": 1.13, "RPBE": 1.1}, {"member": "In₀.₂₅Ga₀.₇₅N, at two neighbouring top atoms (Ga–NH₂ and Ga–H), with one top atom in four uncovered", "note": "Its own record lists a doubt.", "r²SCAN+rVV10": 1.52, "HSE06-D3(BJ)": 1.6, "rev-vdW-DF2": 1.34, "RPBE": 1.29}], "agreement": {"margin": 0.03, "all methods but RPBE": {"on_each_member's_sign": {"agree": 4, "disagree": 0}, "on_each_pair's_order": {"agree": 5, "disagree": 0, "too_close_to_tell": 1}}, "all methods": {"on_each_member's_sign": {"agree": 4, "disagree": 0}, "on_each_pair's_order": {"agree": 5, "disagree": 0, "too_close_to_tell": 1}}, "HSE06-D3(BJ) against r²SCAN+rVV10": {"on_each_member's_sign": {"agree": 4, "disagree": 0}, "on_each_pair's_order": {"agree": 5, "disagree": 0, "too_close_to_tell": 1}, "mean_difference": 0.07, "mean_absolute_difference_as_percent_of_the_mean_size": 4.6, "mean_absolute_difference_in_changes_between_members_as_percent_of_their_mean_size": 6.1}, "rev-vdW-DF2 against r²SCAN+rVV10": {"on_each_member's_sign": {"agree": 4, "disagree": 0}, "on_each_pair's_order": {"agree": 5, "disagree": 0, "too_close_to_tell": 1}, "mean_difference": -0.183, "mean_absolute_difference_as_percent_of_the_mean_size": 12.0, "mean_absolute_difference_in_changes_between_members_as_percent_of_their_mean_size": 3.1}, "ωB97M-V against r²SCAN+rVV10": {"on_each_member's_sign": {"agree": 2, "disagree": 0}, "on_each_pair's_order": {"agree": 0, "disagree": 0, "too_close_to_tell": 1}, "mean_difference": 0.275, "mean_absolute_difference_as_percent_of_the_mean_size": 17.1, "mean_absolute_difference_in_changes_between_members_as_percent_of_their_mean_size": null}, "RPBE against r²SCAN+rVV10": {"on_each_member's_sign": {"agree": 4, "disagree": 0}, "on_each_pair's_order": {"agree": 5, "disagree": 0, "too_close_to_tell": 1}, "mean_difference": -0.225, "mean_absolute_difference_as_percent_of_the_mean_size": 14.9, "mean_absolute_difference_in_changes_between_members_as_percent_of_their_mean_size": 4.1}}}, {"quantity": "the largest rise on the whole way from the reactants to the products, any desorption included, in eV", "methods_and_checks": ["Plane-wave PAW DFT on slabs in the DFT code, with no zero-point terms. A learned potential proposed the structures, r²SCAN+rVV10 converged them, and any other method is a single point on those. This sort of step missed our check against measurements. Against 6 measured barriers to the desorption of H₂ from Si, Ge and diamond, and of HCl and HBr from Ge, with zero-point terms added and the lowest of our mechanisms for each, r²SCAN+rVV10 was off by 0.33 eV on average (15% of their mean size), and too high in 4. On the same structures the error was 0.34 eV (15%) in HSE06-D3(BJ), 0.43 eV (19%) in rev-vdW-DF2, 0.49 eV (21%) in RPBE. Of 8 differences over 0.3 eV between those cases, r²SCAN+rVV10 had the right sign in 8, and was off by 0.63 eV (39%) on average. Most of the references rest on desorption peaks with an assumed prefactor, and are uncertain by about 15%. The largest misses, on diamond, are each for one mechanism. RPBE has no dispersion term, so can put a state that dispersion binds, as it does a large adsorbed molecule, far too high. The methods' agreement is therefore also counted without it."], "members": [{"member": "Al₀.₂₅Ga₀.₇₅N, at two neighbouring top atoms (Ga–NH₂ and Ga–H), with one top atom in four uncovered", "note": "Its own record lists a doubt.", "r²SCAN+rVV10": 2.91, "HSE06-D3(BJ)": 2.99, "rev-vdW-DF2": 2.69, "RPBE": 2.08, "ωB97M-V": 3.15}, {"member": "GaN, at two neighbouring top atoms (Ga–NH₂ and Ga–H), with one top atom in four uncovered", "note": "Its own record lists a doubt.", "r²SCAN+rVV10": 2.86, "HSE06-D3(BJ)": 2.95, "rev-vdW-DF2": 2.64, "RPBE": 2.05, "ωB97M-V": 3.11}, {"member": "InN, at two neighbouring top atoms (In–NH₂ and In–H), with one top atom in four uncovered", "note": "Its own record lists a doubt. One of its states has partly filled levels, and so no true spin state.", "r²SCAN+rVV10": 1.47, "HSE06-D3(BJ)": 1.44, "rev-vdW-DF2": 1.25, "RPBE": 1.1}, {"member": "In₀.₂₅Ga₀.₇₅N, at two neighbouring top atoms (Ga–NH₂ and Ga–H), with one top atom in four uncovered", "note": "Its own record lists a doubt.", "r²SCAN+rVV10": 2.77, "HSE06-D3(BJ)": 2.82, "rev-vdW-DF2": 2.32, "RPBE": 1.74}], "agreement": {"margin": 0.03, "all methods but RPBE": {"on_each_member's_sign": {"agree": 4, "disagree": 0}, "on_each_pair's_order": {"agree": 6, "disagree": 0}}, "all methods": {"on_each_member's_sign": {"agree": 4, "disagree": 0}, "on_each_pair's_order": {"agree": 5, "disagree": 0, "too_close_to_tell": 1}}, "HSE06-D3(BJ) against r²SCAN+rVV10": {"on_each_member's_sign": {"agree": 4, "disagree": 0}, "on_each_pair's_order": {"agree": 6, "disagree": 0}, "mean_difference": 0.0475, "mean_absolute_difference_as_percent_of_the_mean_size": 2.5, "mean_absolute_difference_in_changes_between_members_as_percent_of_their_mean_size": 8.8}, "rev-vdW-DF2 against r²SCAN+rVV10": {"on_each_member's_sign": {"agree": 4, "disagree": 0}, "on_each_pair's_order": {"agree": 6, "disagree": 0}, "mean_difference": -0.278, "mean_absolute_difference_as_percent_of_the_mean_size": 11.1, "mean_absolute_difference_in_changes_between_members_as_percent_of_their_mean_size": 15.6}, "ωB97M-V against r²SCAN+rVV10": {"on_each_member's_sign": {"agree": 2, "disagree": 0}, "on_each_pair's_order": {"agree": 1, "disagree": 0}, "mean_difference": 0.245, "mean_absolute_difference_as_percent_of_the_mean_size": 8.5, "mean_absolute_difference_in_changes_between_members_as_percent_of_their_mean_size": 20.0}, "RPBE against r²SCAN+rVV10": {"on_each_member's_sign": {"agree": 4, "disagree": 0}, "on_each_pair's_order": {"agree": 5, "disagree": 0, "too_close_to_tell": 1}, "mean_difference": -0.76, "mean_absolute_difference_as_percent_of_the_mean_size": 30.4, "mean_absolute_difference_in_changes_between_members_as_percent_of_their_mean_size": 45.4}}}, {"quantity": "the reaction energy, in eV", "methods_and_checks": ["Plane-wave PAW DFT on slabs in the DFT code, with no zero-point terms. A learned potential proposed the structures, r²SCAN+rVV10 converged them, and any other method is a single point on those. This sort of step missed our check against measurements. Against 6 measured barriers to the desorption of H₂ from Si, Ge and diamond, and of HCl and HBr from Ge, with zero-point terms added and the lowest of our mechanisms for each, r²SCAN+rVV10 was off by 0.33 eV on average (15% of their mean size), and too high in 4. On the same structures the error was 0.34 eV (15%) in HSE06-D3(BJ), 0.43 eV (19%) in rev-vdW-DF2, 0.49 eV (21%) in RPBE. Of 8 differences over 0.3 eV between those cases, r²SCAN+rVV10 had the right sign in 8, and was off by 0.63 eV (39%) on average. Most of the references rest on desorption peaks with an assumed prefactor, and are uncertain by about 15%. The largest misses, on diamond, are each for one mechanism. RPBE has no dispersion term, so can put a state that dispersion binds, as it does a large adsorbed molecule, far too high. The methods' agreement is therefore also counted without it."], "members": [{"member": "Al₀.₂₅Ga₀.₇₅N, at two neighbouring top atoms (Ga–NH₂ and Ga–H), with one top atom in four uncovered", "note": "Its own record lists a doubt.", "r²SCAN+rVV10": 2.91, "HSE06-D3(BJ)": 2.99, "rev-vdW-DF2": 2.69, "RPBE": 2.08, "ωB97M-V": 3.15}, {"member": "GaN, at two neighbouring top atoms (Ga–NH₂ and Ga–H), with one top atom in four uncovered", "note": "Its own record lists a doubt.", "r²SCAN+rVV10": 2.86, "HSE06-D3(BJ)": 2.95, "rev-vdW-DF2": 2.64, "RPBE": 2.05, "ωB97M-V": 3.11}, {"member": "InN, at two neighbouring top atoms (In–NH₂ and In–H), with one top atom in four uncovered", "note": "Its own record lists a doubt. One of its states has partly filled levels, and so no true spin state.", "r²SCAN+rVV10": 1.32, "HSE06-D3(BJ)": 1.35, "rev-vdW-DF2": 0.92, "RPBE": 0.53}, {"member": "In₀.₂₅Ga₀.₇₅N, at two neighbouring top atoms (Ga–NH₂ and Ga–H), with one top atom in four uncovered", "note": "Its own record lists a doubt. In rev-vdW-DF2 and RPBE another of its products lies lower.", "r²SCAN+rVV10": 2.68, "HSE06-D3(BJ)": 2.78, "rev-vdW-DF2": 2.41, "RPBE": 1.8}], "agreement": {"margin": 0.03, "all methods but RPBE": {"on_each_member's_sign": {"agree": 4, "disagree": 0}, "on_each_pair's_order": {"agree": 6, "disagree": 0}}, "all methods": {"on_each_member's_sign": {"agree": 4, "disagree": 0}, "on_each_pair's_order": {"agree": 5, "disagree": 0, "too_close_to_tell": 1}}, "HSE06-D3(BJ) against r²SCAN+rVV10": {"on_each_member's_sign": {"agree": 4, "disagree": 0}, "on_each_pair's_order": {"agree": 6, "disagree": 0}, "mean_difference": 0.075, "mean_absolute_difference_as_percent_of_the_mean_size": 3.1, "mean_absolute_difference_in_changes_between_members_as_percent_of_their_mean_size": 4.4}, "rev-vdW-DF2 against r²SCAN+rVV10": {"on_each_member's_sign": {"agree": 4, "disagree": 0}, "on_each_pair's_order": {"agree": 6, "disagree": 0}, "mean_difference": -0.277, "mean_absolute_difference_as_percent_of_the_mean_size": 11.4, "mean_absolute_difference_in_changes_between_members_as_percent_of_their_mean_size": 11.9}, "ωB97M-V against r²SCAN+rVV10": {"on_each_member's_sign": {"agree": 2, "disagree": 0}, "on_each_pair's_order": {"agree": 1, "disagree": 0}, "mean_difference": 0.245, "mean_absolute_difference_as_percent_of_the_mean_size": 8.5, "mean_absolute_difference_in_changes_between_members_as_percent_of_their_mean_size": 20.0}, "RPBE against r²SCAN+rVV10": {"on_each_member's_sign": {"agree": 4, "disagree": 0}, "on_each_pair's_order": {"agree": 5, "disagree": 0, "too_close_to_tell": 1}, "mean_difference": -0.828, "mean_absolute_difference_as_percent_of_the_mean_size": 33.9, "mean_absolute_difference_in_changes_between_members_as_percent_of_their_mean_size": 5.9}}}]}